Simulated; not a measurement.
{"formula": "AgAsS3", "space_group": "Pnma", "property": "Bader charges", "method": {"name": "r²SCAN+rVV10, with Bader's analysis of the density", "program": "our DFT code", "known_error": "In our tests on over 100 crystals, our DFT code's and VASP's mean charges of an element differed by 0.01 e in the median, and by about 0.3 e at most, in perchlorates, where our DFT code's match a calculation with all the electrons."}, "notes": ["Sites are numbered by element in the order of the structure's list, and are given only where an element's atoms differ by 0.05 e or more.", "A Bader charge is not an oxidation state: in a salt it's usually smaller, and in an alloy it also counts how the atoms share the space.", "Our own script averages the atoms' charges, and gives any maximum of the density on a bond between two like atoms of a non-metal or metalloid to those atoms.", "The remaining notes are on the crystal's structure and ground state.", "r²SCAN+rVV10 puts Cu's and Ag's filled d levels too high, so such a compound's gap is typically 0.6 to 1.1 eV too narrow, and can close."], "caution": "The crystal's structure or ground state is in some doubt; see the notes after the results.", "structure": {"cell": {"a": 11.122, "b": 6.992, "c": 6.248}, "sites": [["Ag", "4a", 0, 0, 0], ["As", "4c", 0.1878, 0.25, 0.4345], ["S", "4c", 0.1427, 0.25, 0.0878], ["S", "8d", 0.0874, 0.5112, 0.5598]], "relaxed_in": "r²SCAN+rVV10", "starting_structure": "a calculated one from the Alexandria database"}, "values": {"mean_charges_e": {"Ag": 0.43, "As": 0.82, "S": -0.42}, "charges_of_unlike_sites_e": {"S1": -0.63, "S2": -0.31}, "mean_basin_volumes_Å3": {"Ag": 23.5, "As": 23.1, "S": 25.0}}, "ground_state": {"method": "r²SCAN+rVV10", "program": "our DFT code", "energy_above_hull_meV_per_atom": 133, "magnetic_order": "none"}, "notes_on_the_results": {"notes": ["The remaining notes are on the crystal's structure and ground state.", "Another structure of this formula, one built by analogy in space group C2/m, lies 30 meV per atom below the crystal."]}, "run_times": {"this_property": ["Our DFT code, r²SCAN+rVV10 single point with Bader charges (20 atoms, 90 k-points): 17 s on 16 vCPUs (AMD EPYC)."]}}